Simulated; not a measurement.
{"title": "The residual resistivity of NiAl (CsCl type) with Al on sites of Ni, 6.1 for each 100 of all its sites, which is 12% of its Ni sites", "composition, at.%": {"Ni": 43.9, "Al": 56.1}, "the perfect crystal": "NiAl (CsCl type), Pm-3m (221)", "series": ["The residual resistivity of NiAl (CsCl type) with Al on sites of Ni", "The residual resistivity of NiAl (CsCl type) with defects, about 6 for each 100 of all the crystal's sites", "The residual resistivity of aluminides with Al on sites of the other element, about 6 for each 100 of all the crystal's sites"], "method": "The Kubo–Greenwood formula, summed by our own script on the levels and velocities of plane-wave PAW DFT in VASP 6.6.1, in r²SCAN, PBEsol and LDA, all on structures that PBEsol relaxed at 400 eV on 2×2×2 k-points. Each method has one self-consistent run on each cell, on 8 other inequivalent k-points, at 400 eV, with a Gaussian smearing of 0.1 eV and the PBE PAW datasets Al and Ni. These cells have no spin, since PBEsol, begun with parallel moments, had kept none over 0.15 μB by the end of its relaxation, though its iterations can lose weak ones. A periodic cell conducts perfectly by itself, so each one's conductivity, as a mean over directions, was summed with an added scattering rate η of 0.1 to 0.5 eV (a Lorentzian's half width), and fitted to 1/(ρ + aη) + cη. The result is the cells' mean ρ, and the extrapolation is our own. The atoms are at rest, so it leaves out phonons, as well as grain boundaries, surfaces, spin–orbit coupling and localisation beyond the cell.", "structures found by": "Three supercells of different shapes each had 106 Ni and 106 Al sites. In each, 13 random Ni atoms were replaced by Al. Each cell was shaken and relaxed on the learned potential PET-MAD, and PBEsol then relaxed its atoms and its cell. The disorder is frozen in, and wasn't annealed. We didn't calculate whether the crystal would hold so much, or would hold it in this form, so a real film may instead have other defects, clusters or a second phase.", "our tests": "We compared about 680 of our results with about 3 defects for each 100 sites, in PBEsol, with the dilute limit by another method and program, which they needn't match exactly. In hosts with ample carriers, about 530 defects with no spin gave a median of 0.99 times that limit, with four fifths between 0.78 and 1.22 times, and all between 0.3 and 2.5. Another 70 weak scatterers, whose limit is under 5 µΩ·cm, gave 0.8 to 2.3 times, and 34 that were run with spin 0.2 to 1.9. In semimetals and other hosts with few carriers, 46 gave 0.1 to 3.3 times. That leaves out the cases that we call unresolved and ten whose guests lay in another place, and no larger amount was compared. The functionals share these errors, so their spread is no bound on them.", "lab check": "This method narrowly passed its lab check on crystals. r²SCAN (or PBEsol, for three with moments) was off by a factor of 1.32 on average, where our limit for passing is 1.35, against the measured residual resistivities of 21 crystals with 2 to 26% of vacancies or solutes. It gave 0.6 to 1.3 times the measured value, but 3.5 times for one nitride whose perfect crystal is unstable. It put in the right order all ten pairs that differ only in amount, and whose measured values differ by over 20%. None had interstitials or exchanged atoms, and none was of NiAl, TiN, Ru, Mo, Rh or Ir.", "results": {"r²SCAN": {"the residual resistivity, in µΩ·cm": 15.0, "the same from each cell alone, µΩ·cm": [13.9, 14.6, 16.6], "the same from η of 0.2 to 0.6 eV, µΩ·cm": 16.1, "the same for the perfect crystal, which should give zero, µΩ·cm": 0.3, "states at the Fermi level, per eV and atom": 0.31, "the perfect crystal's states there": 0.38}, "PBEsol": {"the residual resistivity, in µΩ·cm": 14.0, "the same from each cell alone, µΩ·cm": [13.1, 13.6, 15.5], "the same from η of 0.2 to 0.6 eV, µΩ·cm": 15.2, "the same for the perfect crystal, which should give zero, µΩ·cm": 0.3, "states at the Fermi level, per eV and atom": 0.32, "the perfect crystal's states there": 0.39}, "LDA": {"the residual resistivity, in µΩ·cm": 13.5, "the same from each cell alone, µΩ·cm": [12.7, 12.9, 15.0], "the same from η of 0.2 to 0.6 eV, µΩ·cm": 14.7, "the same for the perfect crystal, which should give zero, µΩ·cm": 0.3, "states at the Fermi level, per eV and atom": 0.32, "the perfect crystal's states there": 0.39}}, "the methods' range, as % of their mean": 11, "the resistivity over the number of defects for each 100 of all the sites, µΩ·cm": {"r²SCAN": 2.4, "PBEsol": 2.3, "LDA": 2.2}, "each element's rough share of the states at the Fermi level within the atoms' spheres, in r²SCAN, %": {"Ni": 88, "Al": 12}, "the relaxed cells, in PBEsol": {"density, g/cm³": 5.58, "the perfect crystal's density, g/cm³": 6.1, "swelling over the perfect crystal with as many sites, % by volume (unsure by 0.5 points or more)": 4.2, "the largest principal strain of any cell against the perfect crystal, at equal volumes, % (unsure by up to 2 points)": 1.0, "rms move of the atoms from their sites, Å": 0.13, "shortest and typical distance from an atom of the first element to the nearest of the second, Å": {"Ni–Ni": [2.75, 2.84], "Ni–Al": [2.34, 2.43], "Al–Al": [2.53, 2.64]}}, "the first cell": {"vectors, Å": [[-0.008, -11.524, 5.847], [2.893, -5.759, -11.692], [14.446, 2.887, 2.915]], "atoms, Å": [["Al", 4.31, -10.07, -7.24], ["Al", 4.26, -15.95, -4.31], ["Al", 4.27, -12.89, -4.33], ["Al", 4.26, -12.86, -1.57], ["Al", 4.31, -10.04, -4.4], ["Al", 4.41, -10.13, -1.6], ["Al", 4.35, -10.2, 1.47], ["Al", 4.41, -10.25, 4.41], ["Al", 4.19, -7.3, -7.37], ["Al", 4.2, -7.27, -4.34], ["Al", 4.52, -7.15, -1.64], ["Al", 2.91, -8.63, -0.11], ["Al", 4.3, -7.12, 1.58], ["Al", 4.41, -7.08, 4.46], ["Al", 4.17, -4.35, -7.44], ["Al", 4.17, -4.36, -4.28], ["Al", 4.46, -4.22, -1.58], ["Al", 2.89, -5.66, -0.14], ["Al", 4.36, -4.28, 1.6], ["Al", 7.26, -10.07, -7.26], ["Al", 4.29, -12.89, 1.55], ["Al", 4.33, -1.48, -1.4], ["Al", 4.32, -1.48, 1.51], ["Al", 7.26, -15.92, -4.27], ["Al", 5.74, -14.47, -5.89], ["Al", 7.21, -12.98, -4.36], ["Al", 7.22, -12.96, -1.52], ["Al", 7.17, -10.0, -4.5], ["Al", 7.14, -9.97, -1.45], ["Al", 7.26, -10.07, 1.21], ["Al", 7.2, -10.07, 4.64], ["Al", 7.35, -7.29, -7.36], ["Al", 7.37, -7.25, -4.35], ["Al", 7.24, -7.17, -1.51], ["Al", 7.28, -7.11, 1.34], ["Al", 5.88, -8.67, 2.92], ["Al", 7.29, -7.14, 4.48], ["Al", 10.2, -13.04, -4.42], ["Al", 7.37, -4.32, -7.4], ["Al", 5.73, -5.83, -5.89], ["Al", 7.34, -4.39, -4.44], ["Al", 7.14, -4.41, -1.39], ["Al", 7.25, -4.33, 1.44], ["Al", 7.25, -4.32, 4.38], ["Al", 5.68, -2.9, -5.87], ["Al", 7.25, -12.87, 1.33], ["Al", 7.05, -1.47, -1.32], ["Al", 7.26, -1.48, 1.47], ["Al", 10.17, -7.23, -7.31], ["Al", 10.14, -4.34, -10.18], ["Al", 10.21, -13.05, -1.47], ["Al", 10.24, -9.98, -4.46], ["Al", 8.74, -11.43, -2.94], ["Al", 10.23, -9.97, -1.42], ["Al", 10.12, -9.99, 1.36], ["Al", 8.65, -11.46, 3.01], ["Al", 10.18, -9.96, 4.45], ["Al", 10.14, -7.21, -4.38], ["Al", 10.13, -7.18, -1.51], ["Al", 10.09, -7.19, 1.45], ["Al", 10.08, -7.19, 4.36], ["Al", 12.96, -12.85, -4.44], ["Al", 10.17, -4.33, -7.33], ["Al", 10.19, -4.38, -4.48], ["Al", 10.22, -4.39, -1.42], ["Al", 10.09, -4.32, 1.43], ["Al", 10.11, -4.33, 4.37], ["Al", 10.17, -1.41, -4.53], ["Al", 8.69, -2.87, -2.87], ["Al", 10.26, -1.43, -1.34], ["Al", 10.1, -1.46, 1.46], ["Al", 13.02, -7.22, -7.34], ["Al", 10.03, 1.31, 1.39], ["Al", 12.95, -12.89, -1.39], ["Al", 13.02, -10.08, -4.36], ["Al", 13.01, -10.07, -1.48], ["Al", 12.93, -10.12, 1.39], ["Al", 12.88, -10.13, 4.38], ["Al", 13.0, -7.22, -4.37], ["Al", 12.99, -7.18, -1.48], ["Al", 12.96, -7.12, 1.41], ["Al", 12.78, -7.21, 4.36], ["Al", 13.01, -7.22, 7.36], ["Al", 12.96, -4.42, -7.22], ["Al", 13.0, -4.31, -4.37], ["Al", 12.97, -4.29, -1.53], ["Al", 12.98, -4.31, 1.47], ["Al", 12.92, -4.25, 4.25], ["Al", 15.82, -10.02, -4.26], ["Al", 12.99, -1.4, -4.36], ["Al", 12.99, -1.41, -1.54], ["Al", 12.95, -1.48, 1.39], ["Al", 12.88, -1.52, 4.44], ["Al", 13.05, 1.45, 1.31], ["Al", 15.79, -4.34, -7.11], ["Al", 14.38, -14.46, -2.93], ["Al", 15.91, -12.91, -1.4], ["Al", 15.86, -10.07, -1.47], ["Al", 15.94, -10.12, 1.39], ["Al", 1.54, -13.03, 1.5], ["Al", 15.87, -7.21, -4.37], ["Al", 15.85, -7.15, -1.47], ["Al", 1.35, -10.07, -1.63], ["Al", 14.46, -8.63, 2.96], ["Al", 1.61, -10.12, 1.59], ["Al", 1.34, -10.26, 4.42], ["Al", 15.83, -4.32, -4.36], ["Al", 15.87, -4.3, -1.49], ["Al", 1.23, -7.19, -1.57], ["Al", 1.48, -7.12, 1.53], ["Al", 14.37, -5.74, 5.8], ["Al", 4.27, -12.83, -7.25], ["Al", 15.86, -1.42, -4.37], ["Al", 1.43, -4.32, -4.45], ["Al", 1.35, -4.27, -1.68], ["Al", 1.48, -4.35, 1.69], ["Al", 1.46, -1.43, -1.49], ["Al", 14.43, -0.01, 3.02], ["Al", 4.44, -7.17, -10.12], ["Ni", 14.37, -2.96, 5.83], ["Ni", 17.25, -3.04, -8.68], ["Ni", 2.96, -14.42, -5.85], ["Ni", 2.9, -14.38, -2.98], ["Ni", 2.84, -11.48, -5.78], ["Ni", 2.83, -11.46, -2.96], ["Ni", 2.83, -11.45, -0.06], ["Ni", 2.92, -11.54, 3.02], ["Ni", 2.83, -8.7, -8.83], ["Ni", 2.83, -8.65, -5.85], ["Ni", 2.87, -8.59, -2.78], ["Ni", 2.93, -8.65, 3.12], ["Ni", 2.8, -5.82, -8.77], ["Ni", 2.91, -5.77, -5.88], ["Ni", 2.86, -5.79, -2.79], ["Ni", 2.91, -5.77, 3.07], ["Ni", 3.02, -2.87, -5.86], ["Ni", 2.9, -2.85, -2.88], ["Ni", 2.79, -3.02, 0.0], ["Ni", 2.89, 0.04, 0.04], ["Ni", 5.74, -14.44, -2.88], ["Ni", 5.77, -11.55, -5.81], ["Ni", 5.87, -11.49, -2.99], ["Ni", 5.73, -11.58, -0.07], ["Ni", 5.96, -11.45, 2.88], ["Ni", 5.79, -8.65, -8.67], ["Ni", 5.75, -8.5, -5.86], ["Ni", 5.83, -8.62, -3.03], ["Ni", 5.6, -8.57, 0.08], ["Ni", 5.68, -8.65, 5.89], ["Ni", 5.8, -5.78, -8.6], ["Ni", 5.84, -5.74, -3.12], ["Ni", 5.6, -5.75, 0.03], ["Ni", 5.85, -5.81, 2.93], ["Ni", 5.92, -2.87, -3.1], ["Ni", 5.73, -2.94, 0.08], ["Ni", 5.86, -2.91, 2.93], ["Ni", 5.74, -0.04, 0.13], ["Ni", 8.71, -14.34, -2.94], ["Ni", 8.71, -11.49, -5.72], ["Ni", 8.71, -11.5, -0.19], ["Ni", 8.73, -8.65, -5.85], ["Ni", 8.71, -8.75, -2.92], ["Ni", 8.68, -8.58, -0.08], ["Ni", 8.52, -8.74, 2.92], ["Ni", 8.72, -8.64, 5.87], ["Ni", 8.75, -5.81, -8.76], ["Ni", 8.7, -5.79, -5.9], ["Ni", 8.71, -5.66, -2.91], ["Ni", 8.71, -5.75, -0.07], ["Ni", 8.66, -5.76, 2.91], ["Ni", 8.68, -2.87, -5.87], ["Ni", 8.67, -2.9, -0.14], ["Ni", 8.69, -2.89, 2.92], ["Ni", 8.68, -0.08, -0.1], ["Ni", 11.71, -14.43, -2.94], ["Ni", 11.58, -11.47, -5.85], ["Ni", 11.51, -11.51, -2.93], ["Ni", 11.52, -11.49, -0.04], ["Ni", 11.4, -11.48, 2.89], ["Ni", 11.62, -8.63, -5.88], ["Ni", 11.59, -8.62, -2.92], ["Ni", 11.59, -8.57, 0.0], ["Ni", 11.57, -8.64, 2.84], ["Ni", 11.51, -8.61, 5.98], ["Ni", 11.57, -5.79, -8.76], ["Ni", 11.58, -5.83, -5.84], ["Ni", 11.56, -5.76, -2.96], ["Ni", 11.58, -5.75, 0.0], ["Ni", 11.5, -5.75, 2.89], ["Ni", 11.64, -5.71, 5.87], ["Ni", 11.6, -2.91, -5.85], ["Ni", 11.46, -2.84, -2.96], ["Ni", 11.58, -2.92, 0.01], ["Ni", 11.51, -2.88, 2.86], ["Ni", 11.58, 0.01, 0.04], ["Ni", 11.64, 0.07, 2.9], ["Ni", 14.44, -11.59, -2.9], ["Ni", 14.43, -11.5, 0.01], ["Ni", 14.44, -11.4, 2.91], ["Ni", 14.43, -8.68, -5.82], ["Ni", 14.41, -8.62, -2.88], ["Ni", 14.4, -8.65, 0.0], ["Ni", 14.39, -8.58, 5.67], ["Ni", 14.41, -5.83, -5.79], ["Ni", 14.42, -5.75, -2.93], ["Ni", 14.36, -5.71, -0.09], ["Ni", 14.55, -5.85, 3.08], ["Ni", 14.39, -2.83, -5.83], ["Ni", 14.43, -2.85, -2.95], ["Ni", 14.37, -2.86, -0.1], ["Ni", 14.54, -2.76, 2.94], ["Ni", 14.41, 0.03, -0.11]]}, "run_times": ["relaxations with the learned potential PET-MAD, and not DFT, 4 runs (212 atoms): 32 to 66 s each on 4 vCPUs (AMD EPYC).", "PBEsol test for moments, in VASP, 4 runs (212 atoms): 1,276 to 2,079 s each on 32 vCPUs (AMD EPYC, Intel Xeon).", "PBEsol relaxation, in VASP, 5 runs (212 atoms): 535 to 5,141 s each on 32 vCPUs (AMD EPYC).", "r²SCAN single point with optical matrix elements, in VASP, 6 runs (212 atoms): 2,619 to 4,125 s each on 32 vCPUs (AMD EPYC, Intel Xeon).", "PBEsol single point with optical matrix elements, in VASP, 6 runs (212 atoms): 1,682 to 3,143 s each on 32 vCPUs (AMD EPYC).", "LDA single point with optical matrix elements, in VASP, 6 runs (212 atoms): 1,458 to 3,003 s each on 32 vCPUs (AMD EPYC, Intel Xeon)."]}